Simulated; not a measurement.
{"formula": "C8H12N6O3", "space_group": "P-1", "property": "effective masses", "method": {"name": "r²SCAN+rVV10 without spin–orbit coupling or phonons, as the bare bands' conductivity masses, averaged over each edge's carriers at 300 K", "program": "The DFT code and BoltzTraP2 26.3.1"}, "notes": ["A carrier's mass is the harmonic mean over directions.", "The distance to the next band is the least at one k-point, among the states within 0.1 eV of the edge.", "A density-of-states mass gives the effective density of states at 300 K, and can lie under the conductivity mass where a band isn't parabolic.", "Values are capped at 50 mₑ. A heavier mass is only rough, and the interpolation's noise can make it far too light.", "Coordinates of k are in the reciprocal axes of the conventional cell.", "The remaining notes are on the crystal's structure and ground state.", "In a crystal of molecules, the gap in r²SCAN+rVV10 was typically 35 to 45% narrower than by G₀W₀ in our tests."], "structure": {"cell": {"a": 4.592, "b": 9.865, "c": 12.026, "alpha": 71.04, "beta": 82.65, "gamma": 77.85}, "sites": [["C", "2i", 0.0228, 0.2996, 0.4028], ["C", "2i", 0.0942, 0.721, 0.9305], ["C", "2i", 0.1557, 0.8746, 0.8555], ["C", "2i", 0.2399, 0.2076, 0.349], ["C", "2i", 0.2339, 0.5964, 0.8823], ["C", "2i", 0.3174, 0.8216, 0.0327], ["C", "2i", 0.4457, 0.2547, 0.2557], ["C", "2i", 0.4647, 0.9845, 0.6708], ["H", "2i", 0.0487, 0.0516, 0.1787], ["H", "2i", 0.1455, 0.2766, 0.0521], ["H", "2i", 0.0852, 0.5878, 0.8218], ["H", "2i", 0.1494, 0.8729, 0.4805], ["H", "2i", 0.2603, 0.4954, 0.9555], ["H", "2i", 0.2872, 0.7007, 0.4603], ["H", "2i", 0.3052, 0.5318, 0.3647], ["H", "2i", 0.3514, 0.4729, 0.1976], ["H", "2i", 0.3508, 0.0952, 0.6602], ["H", "2i", 0.3515, 0.465, 0.6368], ["H", "2i", 0.4444, 0.7363, 0.2023], ["H", "2i", 0.4563, 0.0912, 0.8843], ["O", "2i", 0.007, 0.4367, 0.3641], ["O", "2i", 0.2174, 0.6981, 0.0416], ["O", "2i", 0.4492, 0.5969, 0.3503], ["N", "2i", 0.1552, 0.763, 0.5072], ["N", "2i", 0.2883, 0.9253, 0.9332], ["N", "2i", 0.3007, 0.0567, 0.3916], ["N", "2i", 0.3644, 0.8678, 0.7538], ["N", "2i", 0.4389, 0.8222, 0.1265], ["N", "2i", 0.4713, 0.386, 0.1754]], "relaxed_in": "r²SCAN+rVV10", "starting_structure": "a measured one from the Crystallography Open Database"}, "values": {"electron_mass_mₑ": 3.9, "electron_masses_by_direction_mₑ": {"along a": 1.6, "at 4° from [01−1]": 9.2, "at 10° from [1−1−1]": "over 50"}, "electron_density_of_states_mass_mₑ": 5.0, "effective_density_of_conduction_states_at_300_K_per_cm3": 2.8e+20, "conduction_bottom_at": "zone-boundary point k = (0, 0, 0.5)", "distance_to_the_next_conduction_band_eV": 0.1, "hole_mass_mₑ": 14, "hole_masses_by_direction_mₑ": {"at 9° from [01−1]": 6.4, "at 12° from a": 18, "at 13° from [1−1−1]": "over 50"}, "hole_density_of_states_mass_mₑ": 11, "effective_density_of_valence_states_at_300_K_per_cm3": 9.7e+20, "valence_top_at": "zone-boundary point k = (0.5, 0.5, 0)", "distance_to_the_next_valence_band_eV": 0.02}, "ground_state": {"method": "r²SCAN+rVV10", "program": "dft", "energy_above_hull_meV_per_atom": 154, "magnetic_order": "none"}, "notes_on_the_results": {"notes": ["Electrons, whose edge lies at the zone-boundary point k = (0, 0, 0.5): 1.57 mₑ along a, 9.15 at 4° from [01−1] and 71 at 10° from [1−1−1], with a harmonic mean of 3.94. Their density-of-states mass, with all bands and valleys, is 5.03 mₑ. At the edge's own wavevector, the next band lies 0.24 eV higher. Among the states within 0.1 eV of the edge, that vertical distance falls to about 0.10 eV.", "Holes, whose edge lies at the zone-boundary point k = (0.5, 0.5, 0): 6.37 mₑ at 9° from [01−1], 17.9 at 12° from a and 170 at 13° from [1−1−1], with a harmonic mean of 13.7. Their density-of-states mass, with all bands and valleys, is 11.5 mₑ. At the edge's own wavevector, the next band lies 0.21 eV lower. Among the states within 0.1 eV of the edge, that vertical distance falls to about 0.02 eV."], "on_the_method": {"known_error": "We have no test on crystals of molecules or on bands as narrow as its electrons' and holes', whose masses depend strongly on the functional, and whose real carriers often hop as small polarons."}}, "run_times": {"this_property": ["r²SCAN+rVV10 single point with band energies, 4 runs (58 atoms, 24 k-points): from 14 s (bands at 61 k-points) to 3.3 min (bands at 302 k-points) on 16 vCPUs, summing to 6.2 min.", "BoltzTraP2, band interpolation and Boltzmann transport (58 atoms, 4 bands, 323 irreducible k-points): 3 s on 4 vCPUs (AMD EPYC).", "Together these used 1.7 vCPU-hours."]}}